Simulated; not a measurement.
{"formula": "Sr6Bi2ON", "space_group": "Fm-3m", "property": "orbital make-up of the electronic states", "method": {"name": "r²SCAN+rVV10, with Löwdin's projections of the states", "program": "our DFT code", "known_error": "In our tests on 61 crystals, our DFT code and VASP agreed within 0.05 eV on a centre and 1 point on a share nine times in ten, but another choice of orbitals often changes a share by 10 to 60% of itself, and typically moves a centre by 0.1 eV, or by 0.3 for an early metal's d and 0.7 for a metal's p."}, "notes": ["Our DFT code projects the states on free atoms' orbitals, made orthogonal by Löwdin's method, and our own script averages over energy, so counts and shares are approximate.", "A shell's centre is the mean energy of the middle 80% of its filled states, over all its element's atoms, and its marks are the means around their 10% and 90% points. Its count includes its share of the bonds, so a formally empty shell has one too.", "What a shell has below the lowest energy that is counted, as in the 2s bands of N, O and F, is left out, so its count can be short.", "Energies are from the Fermi level, and states are counted down to −12 eV, or −17 for Bi 6s. A shell may have gaps between its marks, so its centre is a mean and needn't be a level. Weight in a distant band can pull a mark far out, and the centre too.", "Densities of states are of both spins, and are converged to about 5%, except beside narrow peaks and in dips. Those at the Fermi level are averaged over about 0.1 eV, so beside a steep edge they take in its tail.", "The rest of the states lies in shells that aren't named, such as most elements' outer s, or in no orbital, as between the atoms. Most metals' empty p shells aren't projected on, so their neighbours' counts and shares take in part of that weight.", "The empty d shell of Sr is projected on for the shares, and not for the counts.", "The d shell of Sr is wide enough to take in part of the neighbours' states, so its weight at the Fermi level can be too high.", "These states are calculated without spin–orbit coupling, which would split Bi 6p."], "structure": {"cell": {"a": 10.333}, "sites": [["Sr", "24e", 0.2519, 0, 0], ["Bi", "8c", 0.25, 0.25, 0.25], ["O", "4a", 0, 0, 0], ["N", "4b", 0.5, 0.5, 0.5]], "relaxed_in": "r²SCAN+rVV10", "starting_structure": "a calculated one from the Alexandria database"}, "values": {"filled_shells": {"Bi 6s": {"electrons_per_atom": 1.8, "centre_eV": -11.68, "lower_mark_eV": -11.8, "upper_mark_eV": -11.6}, "Bi 6p": {"electrons_per_atom": 4.8, "centre_eV": -3.22, "lower_mark_eV": -4.0, "upper_mark_eV": -2.7}, "O 2p": {"electrons_per_atom": 5.4, "centre_eV": -5.15, "lower_mark_eV": -5.3, "upper_mark_eV": -4.3}, "N 2p": {"electrons_per_atom": 4.9, "centre_eV": -2.92, "lower_mark_eV": -3.7, "upper_mark_eV": -2.7}}, "states_at_the_fermi_level_per_eV_per_atom": 0.23, "mean_states_per_eV_per_atom_in_ranges_from_the_fermi_level": {"−1.5 to 0 eV": 0.067, "−0.3 to 0 eV": 0.18, "0 to 0.3 eV": 0.35, "0 to 1.5 eV": 0.85}, "shares_at_the_fermi_level_percent": {"Sr 4d": 77, "Bi 6p": 4, "Bi 6s": 4, "the rest": 15}, "states_at_the_fermi_level_per_eV_per_atom_of_its_element": {"Sr 4d": 0.3, "Bi 6s": 0.043, "Bi 6p": 0.044, "O 2p": 0.005, "N 2p": 0.006}}, "ground_state": {"method": "r²SCAN+rVV10", "program": "our DFT code", "energy_above_hull_meV_per_atom": 34, "magnetic_order": "none"}, "notes_on_the_results": {"notes": ["Within 1.5 eV of the Fermi level the density of states, per eV and atom and averaged over about 0.1 eV, is highest (1.32) at +1.05 eV. Unaveraged, it is under 0.002, as in a gap or a very light band, from about −2.04 to −0.94 eV.", "The remaining notes are on the crystal's structure and ground state.", "The crystal's relaxation began in space group I4/mmm with 10 atoms in the primitive cell, and ended within 0.03 Å of the higher symmetry of space group Fm-3m."]}, "run_times": {"this_property": ["Our DFT code, r²SCAN+rVV10 single point with density of states, 2 runs (10 atoms, 7×7×7 k-mesh, 13×13×13 k-mesh for the density of states): 44 to 46 s each on 16 vCPUs (AMD EPYC).", "Of these, the runs added for the analysis of the shells (methods run: r²SCAN+rVV10) used 12 vCPU-minutes.", "Of these, the runs added for the analysis of the Fermi level (methods run: r²SCAN+rVV10) used 12 vCPU-minutes.", "A calculation may also rest on runs that weren't added for it."]}}